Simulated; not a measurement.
{"formula": "UOBr3", "space_group": "C2/m", "property": "band gap", "method": {"name": "HSE06, without phonons or spin–orbit coupling", "program": "dft", "known_error": "We have no test on such magnets, and in our tests on four magnetic dioxides of actinides HSE06 missed the measured gap by 0.3 eV on average."}, "notes": ["HSE06's band edges were sought on its k-mesh, at points where the ground state's bands lie at or near their edges, and where its own levels pointed to a narrower gap. So a place that symmetry doesn't fix is usually taken from those bands, and is only rough.", "Spin–orbit coupling, which is left out, splits a partly filled f shell, and may change this gap markedly.", "Coordinates of k are in the reciprocal axes of the conventional cell.", "The remaining notes are on the crystal's structure and ground state.", "A partly filled 5f shell has several states in r²SCAN, and a calculation can end in one that is up to 0.1 eV per atom above the lowest, with another gap and another ranking of the magnetic orders.", "The ground state's moments on uranium are the spins alone, without the orbital moments that spin–orbit coupling brings. The real moments on uranium, and their order, may be quite different, or they may vanish.", "r²SCAN puts the filled 5f levels of uranium too high and the empty ones too low, so the real gap may be much wider than r²SCAN's, as it was by 1.5 to 2 eV in our tests of three dioxides.", "r²SCAN+rVV10 can choose the wrong magnetic order, or give one to a crystal that really has none."], "caution": "The crystal's structure or ground state is in some doubt; see the notes after the results.", "values": {"band_gap_eV": 2.5, "gap_type": "indirect", "valence_top_at": "zone-boundary point k = (1, 0, −0.5)", "conduction_bottom_at": "near k = (0.94, 0.22, −0.5)", "least_direct_gap_eV": 2.64, "least_direct_gap_at": "zone-boundary point k = (1, 0, −0.5)", "band_gap_with_spin_orbit_eV": null}, "structure": {"cell": {"a": 16.806, "b": 3.916, "c": 9.728, "beta": 118.66}, "sites": [["U", "4i", 0.2128, 0, 0.3123], ["O", "4i", 0.268, 0, 0.5873], ["Br", "4i", 0.0417, 0, 0.25], ["Br", "4i", 0.38, 0, 0.3547], ["Br", "4i", 0.3338, 0, 0.9361]], "relaxed_in": "r²SCAN+rVV10", "starting_structure": "a calculated one, made by putting other elements into a structure from the Materials Project or the Crystallography Open Database and relaxing it with the learned potential PET-OMat"}, "ground_state": {"method": "r²SCAN+rVV10", "program": "dft", "energy_above_hull_meV_per_atom": 0, "band_gap_eV": 0.91, "band_gap_with_spin_orbit_eV": 0.7, "magnetic_order": "antiferromagnetic"}, "notes_on_the_results": {"notes": ["HSE06 with spin–orbit coupling isn't set up here for magnets. The change that the coupling makes in r²SCAN+rVV10 would leave a gap of 2.29 eV, but what it does to this partly filled shell there needn't hold in HSE06.", "The remaining notes are on the crystal's structure and ground state.", "The crystal's relaxation moved far from the starting structure."]}, "run_times": {"this_property": ["HSE06 single point with band energies, 2 runs (10 atoms, 36 k-points, bands at 6 k-points, spin-polarised): 2.4 to 6.6 min each on 16 vCPUs.", "PBEsol+U single point, 2 runs (10 atoms, 12 k-points, spin-polarised): 21 to 28 s each on 4 vCPUs (Intel Xeon).", "PBEsol+U search for the lowest filling of the orbitals (10 atoms, 12 k-points, spin-polarised, light settings): 47 s on 4 vCPUs (Intel Xeon).", "Together these used 2.5 vCPU-hours."]}}